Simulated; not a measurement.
{"formula": "AgRhF4", "space_group": "C2/c", "property": "infrared spectrum", "method": {"name": "r²SCAN, from the harmonic vibrations at Γ and the Born charges", "program": "dft", "known_error": "In our tests of r²SCAN on 200 measured infrared and Raman lines of 41 crystals, half of the frequencies were within 1.6% and nine in ten within 7%, soft ones worst, but no intensity was compared with a measurement."}, "notes": ["By symmetry, the optical modes are 8Ag + 10Bg, seen in Raman spectra alone; and 7Au + 8Bu, seen in infrared spectra alone.", "Only a few kinds of bond are examined in naming a mode's motion, so it may also stretch others.", "The lines are at their harmonic, transverse frequencies. Stability away from Γ wasn't calculated. Intensities are areas, averaged over directions and for a mole of the formula as it's written. A relative one has the largest as 100, and is null where symmetry forbids the line. Brackets give the direction of the field that is absorbed. Only the main shares of the kinetic energy are given.", "The remaining notes are on the crystal's structure and ground state.", "r²SCAN puts Cu's and Ag's filled d levels too high, so such a compound's gap is typically 1 to 2 eV too narrow, and can close."], "values": {"infrared_active_lines": 15, "strongest_line_cm-1": 478, "its_intensity_km_per_mol": 308, "total_intensity_km_per_mol": 1168, "highest_polar_longitudinal_frequency_cm-1": 582, "lines": [{"frequency_cm-1": 22, "symmetry": "Bg", "relative_intensity": null, "raman_active": true, "kinetic_energy": "Ag 68%, F 27%"}, {"frequency_cm-1": 48, "symmetry": "Ag", "relative_intensity": null, "raman_active": true, "kinetic_energy": "Ag 98%"}, {"frequency_cm-1": 59, "symmetry": "Au (∥ b)", "relative_intensity": 7, "raman_active": false, "kinetic_energy": "Ag 60%, F 22%, Rh 18%"}, {"frequency_cm-1": 80, "symmetry": "Bu (⊥ b)", "relative_intensity": 5, "raman_active": false, "kinetic_energy": "Ag 47%, F 36%, Rh 17%"}, {"frequency_cm-1": 84, "symmetry": "Bg", "relative_intensity": null, "raman_active": true, "kinetic_energy": "Ag 86%"}, {"frequency_cm-1": 95, "symmetry": "Bu (⊥ b)", "relative_intensity": 3, "raman_active": false, "kinetic_energy": "F 40%, Ag 40%, Rh 21%"}, {"frequency_cm-1": 145, "symmetry": "Bg", "relative_intensity": null, "raman_active": true, "kinetic_energy": "F 52%, Rh 32%, Ag 16%"}, {"frequency_cm-1": 148, "symmetry": "Ag", "relative_intensity": null, "raman_active": true, "kinetic_energy": "Rh 50%, F 49%"}, {"frequency_cm-1": 164, "symmetry": "Au (∥ b)", "relative_intensity": 2, "raman_active": false, "kinetic_energy": "F 94%"}, {"frequency_cm-1": 174, "symmetry": "Bu (⊥ b)", "relative_intensity": 5, "raman_active": false, "kinetic_energy": "F 77%"}, {"frequency_cm-1": 180, "symmetry": "Bg", "relative_intensity": null, "raman_active": true, "kinetic_energy": "F 76%"}, {"frequency_cm-1": 189, "symmetry": "Ag", "relative_intensity": null, "raman_active": true, "kinetic_energy": "F 98%"}, {"frequency_cm-1": 215, "symmetry": "Bu (⊥ b)", "relative_intensity": 6, "raman_active": false, "kinetic_energy": "F 66%, Ag 25%"}, {"frequency_cm-1": 217, "symmetry": "Bg", "relative_intensity": null, "raman_active": true, "kinetic_energy": "Rh 44%, F 44%"}, {"frequency_cm-1": 227, "symmetry": "Au (∥ b)", "relative_intensity": 1, "raman_active": false, "kinetic_energy": "F 100%"}, {"frequency_cm-1": 240, "symmetry": "Ag", "relative_intensity": null, "raman_active": true, "kinetic_energy": "F 90%"}, {"frequency_cm-1": 257, "symmetry": "Bu (⊥ b)", "relative_intensity": 0, "raman_active": false, "kinetic_energy": "F 93%"}, {"frequency_cm-1": 267, "symmetry": "Bg", "relative_intensity": null, "raman_active": true, "kinetic_energy": "F 92%"}, {"frequency_cm-1": 270, "symmetry": "Ag", "relative_intensity": null, "raman_active": true, "kinetic_energy": "F 88%"}, {"frequency_cm-1": 271, "symmetry": "Au (∥ b)", "relative_intensity": 2, "raman_active": false, "kinetic_energy": "F 91%"}, {"frequency_cm-1": 290, "symmetry": "Bg", "relative_intensity": null, "raman_active": true, "kinetic_energy": "F 58%, Rh 42%"}, {"frequency_cm-1": 409, "symmetry": "Bg", "relative_intensity": null, "raman_active": true, "kinetic_energy": "F 85%, Rh 15%", "motion": "stretches Rh–F"}, {"frequency_cm-1": 422, "symmetry": "Ag", "relative_intensity": null, "raman_active": true, "kinetic_energy": "F 88%", "motion": "stretches Rh–F"}, {"frequency_cm-1": 432, "symmetry": "Au (∥ b)", "relative_intensity": 11, "raman_active": false, "kinetic_energy": "F 92%", "motion": "stretches Rh–F"}, {"frequency_cm-1": 435, "symmetry": "Bu (⊥ b)", "relative_intensity": 69, "raman_active": false, "kinetic_energy": "F 82%, Rh 18%", "motion": "stretches Rh–F"}, {"frequency_cm-1": 457, "symmetry": "Bg", "relative_intensity": null, "raman_active": true, "kinetic_energy": "F 76%, Rh 24%", "motion": "stretches Rh–F"}, {"frequency_cm-1": 461, "symmetry": "Ag", "relative_intensity": null, "raman_active": true, "kinetic_energy": "F 100%", "motion": "stretches Rh–F"}, {"frequency_cm-1": 466, "symmetry": "Au (∥ b)", "relative_intensity": 42, "raman_active": false, "kinetic_energy": "F 90%", "motion": "stretches Rh–F"}, {"frequency_cm-1": 478, "symmetry": "Bu (⊥ b)", "relative_intensity": 100, "raman_active": false, "kinetic_energy": "F 70%, Rh 30%", "motion": "stretches Rh–F"}, {"frequency_cm-1": 531, "symmetry": "Au (∥ b)", "relative_intensity": 52, "raman_active": false, "kinetic_energy": "F 86%", "motion": "stretches Rh–F"}, {"frequency_cm-1": 543, "symmetry": "Bu (⊥ b)", "relative_intensity": 73, "raman_active": false, "kinetic_energy": "F 82%, Rh 17%", "motion": "stretches Rh–F"}, {"frequency_cm-1": 544, "symmetry": "Bg", "relative_intensity": null, "raman_active": true, "kinetic_energy": "F 83%, Rh 17%", "motion": "stretches Rh–F"}, {"frequency_cm-1": 553, "symmetry": "Ag", "relative_intensity": null, "raman_active": true, "kinetic_energy": "F 85%, Rh 15%", "motion": "stretches Rh–F"}]}, "structure": {"cell": {"a": 7.346, "b": 11.156, "c": 5.335, "beta": 127.99}, "sites": [["Ag", "4e", 0, 0.1803, 0.25], ["Rh", "4e", 0, 0.5668, 0.25], ["F", "8f", 0.1803, 0.3126, 0.7269], ["F", "8f", 0.1916, 0.4417, 0.2253]], "relaxed_in": "r²SCAN", "starting_structure": "a calculated one from the Alexandria database"}, "ground_state": {"method": "r²SCAN", "program": "dft", "energy_above_hull_meV_per_atom": 48, "magnetic_order": "none"}, "notes_on_the_results": {"notes": ["The Born charges, as means over directions and each element's atoms, are 1.35 for Ag, 2.73 for Rh and −1.02 for F. A line's dipole needn't follow from the mean Born charges, since their principal values run from 1.78 to 3.71 for Rh and from −1.92 to −0.28 for F.", "The remaining notes are on the crystal's structure and ground state.", "Another structure of this formula, one built by analogy with a form of LiCoF₄, in space group P2_1/c, lies 43 meV per atom below the crystal."]}, "run_times": {"this_property": ["r²SCAN DFPT Γ-point phonons, permittivity and Born charges with their ground state (12 atoms, 90 k-points, further k-points of its own for the field's response): 32 s on 16 vCPUs (Intel Xeon)."]}}